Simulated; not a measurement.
{"fragment": "CCHCHCC", "formula": "C5H2", "covered_by": "O*, 4 in the cell, or 3.7 a nm²", "face": "Ir(211)", "about": "Part of a network of reactions for the thermal atomic layer deposition of Ir on itself. The slab was cut from the crystal at rev-vdW-DF2's lattice (a = 3.859 Å), and is 8.5 Å thick, with its lowest 50% of atoms held. It has (111) terraces three atoms wide, between (100) steps. In rev-vdW-DF2's tests of this slab with Cl, CO and an adatom, a finer k-mesh than the energies' moved an energy of adsorption by up to 0.008 eV (0.4%), a wider cell (where the site was the same) by 0.009 eV (0.5%), and more held layers by 0.02 eV (1.2%), where the percentages are of those energies' mean size.", "method": "Plane-wave PAW DFT in our DFT code. rev-vdW-DF2 made the structures and vibrations, from starts that learned potentials proposed, and r²SCAN+rVV10, optB88-vdW and RPBE are single points on those structures. optB88-vdW is close kin to rev-vdW-DF2, so their agreement shows little. RPBE has no dispersion, so it binds large fragments too weakly, to the slab and to each other. A star marks what is adsorbed. Energies are electronic, with no zero-point energy unless they say so. PET-MAD ran with D3 dispersion. The slab is Ir72, with its lowest 36 atoms held, in a cell of 1.09 nm² by 25 Å, with a dipole correction. Its k-mesh is 2×2 shifted for structures and 3×3 shifted for energies, which are extrapolated from a Gaussian smearing of 0.2 eV. Each energy had a search for lower electronic states. rev-vdW-DF2's also tested for a magnet, and the other methods have spin only where it found one. In a bond or a structure the slab's atoms are marked (s) and the layer's (l), and z is from the slab's highest atom under the layer alone. Atoms count as bonded within 1.22 times the sum of their covalent radii plus 0.1 Å, and hollows of different stacking aren't told apart. Wavenumbers are with the slab held still, so by the reduced mass the stretch of a bond to one of its atoms is too low, by up to about half where that atom is much the lighter. The layer is held still too, so the stretch of a heavy atom's bond to one of its light atoms can be several times too low. The layer's copies are spectators, and whatever the equation names is added to them. Every structure has that same count, which stay whole on the slab but are arranged anew, and its energy is taken against the layer alone, as its own search arranged it, which needn't be the lowest way. What is added can squeeze the spectators into the rest of a small cell, which can cost more than on a wide face at this coverage. Only a metal atom that is added, bare or in a complex, may bond to spectators, and not if one of its ligands is their like. Any other bond to one counts as another species, and so as another step. Whether such a layer would form, or last at a process's temperature, isn't tested here.", "the_layer_alone_in_rev-vdW-DF2": {"copies_by_their_bonds": {"O to 2 Ir": 4}}, "known_errors": ["Against 9 binding energies of H, O and small molecules on Ru, Rh and Ir, derived from measurements, the mean absolute error was 0.33 eV (29% of the mean size) in rev-vdW-DF2, 0.49 (43%) in r²SCAN+rVV10, 0.33 (29%) in optB88-vdW and 0.29 (25%) in RPBE. In rev-vdW-DF2, all of them were too strong. RPBE's error is mostly that of NH₃ and two alkanes, which it binds too weakly or not at all. In rev-vdW-DF2, 7 differences between them of over 0.2 eV (0.61 on average) were 25% off, and 100% had the right sign. So rev-vdW-DF2 missed our pass mark (0.2 eV and 25%, with differences under 50% off and 85% right in sign). Trends between faces are barely tested. No measured case had a halogen, a precursor or a large ligand, or was on Mo or a compound.", "That check is of clean faces. Among spectators only two values were checked, water's binding among O on Ru and CO's barrier to burning among O on Rh (with 0.44 of a layer, against the measured 0.5), and the mean absolute error was 0.18 eV (20% of the mean size) in rev-vdW-DF2, 0.33 (37%) in r²SCAN+rVV10, 0.18 (21%) in optB88-vdW and 0.27 (30%) in RPBE. These are too few for a pass.", "A lower arrangement may exist. A fragment that is no step's reactant has seldom had such a start.", "Of 161 random states and tops on covered faces, a search twice as long from another seed found one lower by over 0.1 eV for 29 (18%), by 1.12 eV at most, and only a higher one for 25. It found one for 1 of the 2 that had none.", "In 14 random cases with no spin in the narrower cells, VASP's r²SCAN+rVV10 gave the saddles' heights over their two ends within 0.008 eV of this program's on average (1.0% of their mean size), and 0.04 eV at worst."], "search": "The learned potential PET-MAD relaxed 68 starts, and then 32 changes to the lowest. Some were set aside, as it bonded to a spectator (8 starts); a spectator rose out of contact with the slab (4 starts); it broke up (1 start). Another learned potential relaxed the lowest again. DFT relaxed 5 of the proposed structures.", "reaction": "5 CH4(g) → CCHCHCC* + 9 H2(g)", "its_energy_eV": {"covered": {"rev-vdW-DF2": 6.06, "r²SCAN+rVV10": 6.75, "optB88-vdW": 6.23, "RPBE": 7.65, "range": "1.59 eV, 24% of their mean size (0.69 eV without RPBE)", "signs": "agree"}, "clean": {"rev-vdW-DF2": 5.03, "r²SCAN+rVV10": 5.47, "optB88-vdW": 5.3, "RPBE": 6.72}}, "rise_from_the_clean_face_eV": {"rev-vdW-DF2": 1.03, "r²SCAN+rVV10": 1.28, "optB88-vdW": 0.93, "RPBE": 0.93, "range": "0.35 eV, 34% of their mean size (0.35 eV without RPBE)", "signs": "agree"}, "in_rev-vdW-DF2": {"bonded": "C to 4 Ir; C to 1 Ir; C to 3 Ir", "bonded_on_the_clean_face": "C to 3 Ir (×2); C to 2 Ir; C to 1 Ir (×2)", "bonds_to_the_slab_Å": {"C1–Ir(s)": [2.19, 2.19, 2.19, 2.19], "C2–Ir(s)": [2.04], "C7–Ir(s)": [2.02, 2.02, 2.07]}, "own_bonds_Å": {"C1–C2": 1.42, "C2–C3": 1.41, "C3–H4": 1.09, "C3–C5": 1.39, "C5–H6": 1.09, "C5–C7": 1.43}, "bader_charge_e": -0.62, "bader_charges_e": {"C1": -0.38, "C2": -0.12, "C3": 0.04, "H4": 0.08, "C5": 0.03, "H6": 0.09, "C7": -0.36}, "work_function_eV": {"the_layer_alone": 6.24, "with_it": 5.59}, "wavenumbers_cm-1": "112 243 265 335 388 413 467 474 563 617 741 770 900 975 1091 1136 1270 1391 1410 3073 3089", "to_the_nearest_spectators_Å": ["C7–O(l) 3.10", "C7–O(l) 3.11", "C1–O(l) 3.27"], "structure_Å": "C1 0.00 0.00 0.10; C2 0.79 0.97 0.77; C3 1.07 1.34 2.10; H4 0.62 0.81 2.95; C5 1.94 2.40 2.24; H6 2.26 2.80 3.21; C7 2.43 2.97 1.03; Ir(s) -0.75 1.24 -1.54; Ir(s) 1.37 -0.49 -1.54; Ir(s) -2.12 -0.53 -0.03; Ir(s) -0.09 -2.19 -0.03; Ir(s) 1.70 2.08 -0.69; Ir(s) 2.03 4.67 0.00; Ir(s) 4.17 2.92 0.00; O(l) 1.25 5.83 1.34; O(l) 5.46 2.39 1.34; O(l) 1.10 -2.83 1.33"}, "run_times": ["a search for a fragment's layers with the learned potential PET-MAD (94 atoms): 4,144 s on 16 vCPUs (AMD EPYC).", "anneals by molecular dynamics, and relaxations with a learned potential, and not DFT (76 atoms): 67 s on one shared H100.", "relaxations with a learned potential, and not DFT, 2 runs (76 to 83 atoms): 1 to 2 s each on one shared H100.", "rev-vdW-DF2 relaxation of a slab in our DFT code, 9 runs (76 to 83 atoms): 75 to 150 s each on 16 vCPUs (AMD EPYC).", "rev-vdW-DF2 single point on a slab in our DFT code, with a search for lower electronic states, 4 runs (76 to 83 atoms): 44 to 398 s each on 16 vCPUs (AMD EPYC, Intel Xeon).", "a search for a fragment's poses with the learned potential PET-MAD (79 atoms): 472 s on 16 vCPUs (AMD EPYC).", "a search for a fragment's poses among spectators with the learned potential PET-MAD (83 atoms): 314 s on 16 vCPUs (Intel Xeon).", "r²SCAN+rVV10 single point on a slab in our DFT code, with a search for lower electronic states, 2 runs (76 to 83 atoms): 210 to 316 s each on 16 vCPUs (AMD EPYC, Intel Xeon).", "optB88-vdW single point on a slab in our DFT code, with a search for lower electronic states, 2 runs (76 to 83 atoms): 52 to 126 s each on 16 vCPUs (AMD EPYC, Intel Xeon).", "RPBE single point on a slab in our DFT code, with a search for lower electronic states, 2 runs (76 to 83 atoms): 50 to 65 s each on 16 vCPUs (AMD EPYC, Intel Xeon).", "rev-vdW-DF2 force constants of an adsorbate by finite differences in our DFT code, 2 runs (83 atoms): 320 to 519 s each on 16 vCPUs (AMD EPYC)."]}